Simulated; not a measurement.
{"formula": "CsCoRhF6", "space_group": "Imma", "property": "refractive index and optical absorption", "method": {"name": "r²SCAN+U by independent particles, moved to HSE06's gap, without excitons, local fields, phonons or spin–orbit coupling", "program": "dft", "known_error": "We have no test on magnets, and in our tests on 54 other crystals with direct gaps over 1.2 eV, it missed the refractive index measured below the gap by 3% on average."}, "notes": ["In a magnet one shift for all transitions is crude, and those within an ion's own shell, which colour many such crystals, are missing.", "The onsets share the error of HSE06's gap. In our tests on 44 magnetic insulators of 3d metals, HSE06 missed the measured gap, mostly an edge of absorption, by 0.7 eV on average, and was usually too wide.", "The remaining notes are on the crystal's structure and ground state.", "In our tests on five chlorides and bromides, the gap in r²SCAN with a U was up to 1.5 eV too narrow. We have tested no fluoride, whose gap may be several eV too narrow.", "r²SCAN+U can choose the wrong magnetic order, or give one to a crystal that really has none."], "values": {"refractive_index_at_long_wavelengths": 1.67, "electronic_permittivity": 2.8, "refractive_index_at_589_nm": 1.72, "refractive_index_at_589_nm_by_polarisation": {"along a": 1.69, "along b": 1.77, "along c": 1.71}, "birefringence_at_long_wavelengths": 0.046, "birefringence_at_589_nm": 0.084, "abbe_number": null, "onset_of_direct_absorption_at_1_per_μm_eV": 3.03, "onset_above_band_gap_eV": 0.4, "onset_of_direct_absorption_at_10_per_μm_eV": 3.46, "direct_absorption_at_589_nm_per_μm": 0, "efficiency_of_an_ideal_solar_cell_0.5_μm_thick_by_direct_absorption_percent": 4.9}, "structure": {"cell": {"a": 7.445, "b": 7.322, "c": 10.491}, "sites": [["Cs", "4e", 0, 0.25, 0.6157], ["Co", "4c", 0.25, 0.25, 0.25], ["Rh", "4a", 0, 0, 0], ["F", "4e", 0, 0.25, 0.3174], ["F", "4e", 0, 0.25, 0.9255], ["F", "16j", 0.1958, 0.0465, 0.1231]], "relaxed_in": "r²SCAN+U (U = 2.3 eV on Co)", "starting_structure": "a guess, made by putting other elements into another crystal's structure, and relaxing or resizing it with learned potentials"}, "ground_state": {"method": "r²SCAN+U", "program": "dft", "energy_above_hull_meV_per_atom": 0, "magnetic_order": "antiferromagnetic"}, "notes_on_the_results": {"notes": ["Every transition is moved up by 1.08 eV, which makes the least direct gap 2.68 eV, as in HSE06. The band gap in HSE06 is 2.63 eV, and without phonons nothing is absorbed between the two.", "The transition across r²SCAN+U's least direct gap, at Γ, is forbidden or nearly so: its Kane energy 2|p|²/m is under 0.01 eV. No transition at that point up to 3.0 eV higher has a mean Kane energy of 1 eV.", "Direct absorption that is under 1 per μm, but can still matter in a thick piece, begins at the least direct gap of 2.68 eV.", "Some polarisation reaches 1 per μm at 2.85 eV, and at 3.06 eV all of them do, a spread of 0.21 eV. By axis, it is first reached at 3.06 eV along a, 3.06 eV along b and 2.85 eV along c.", "Up to 10 eV, the mean ε₂, smoothed by 0.1 eV, has peaks of 1.4 at 3.7 eV, 1.0 at 5.0 eV, 1.7 at 7.3 eV and 2.2 at 8.8 eV.", "The mean index rises by 0.0527 from 656 to 486 nm, for an Abbe number of 13.8, which doesn't count, since the crystal absorbs at or near those wavelengths.", "Sunlight (AM1.5G) offers 4.7 mA/cm² above the band gap of 2.63 eV, of which a film 500 nm thick on a mirror, with no reflection at its front, absorbs 2.3. With only the radiative loss of a perfect absorber with that gap, a film's efficiency would be 4.9%."]}, "run_times": {"this_property": ["HSE06 single point with band energies (18 atoms, 3×3×3 k-mesh, bands at 4 k-points, spin-polarised): 89 s on 16 vCPUs (Intel Xeon).", "r²SCAN+U single point with independent-particle optics (18 atoms, 5×5×5 k-mesh, 164 bands, k·p interpolation between the k-points, spin-polarised): 93 s on 16 vCPUs (Intel Xeon).", "r²SCAN+U single point with independent-particle optics (18 atoms, 5×5×5 k-mesh, 1 k-point for the optics, 47 empty bands, spin-polarised): 47 s on 16 vCPUs (Intel Xeon).", "Together these used 61 vCPU-minutes."]}}